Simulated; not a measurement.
{"film": "amorphous In–Ga–Zn oxide (In:Ga:Zn = 5:1:6)", "defect": "one added O", "method": "Plane-wave PAW DFT in our DFT code, at the one k-point (¼, ¼, ¼) and at the film's own fixed lattice. r²SCAN found the structures, with the middle of a smooth cutoff at 330 eV in the searches and then at 540 eV. HSE06, DD-PBE0 and HISS are single points at those structures, at 510 eV. DD-PBE0 has 1/ε∞ = 0.256 of exact exchange, by the film's calculated ε∞, and HISS is a double range-separated hybrid. An even number of electrons was relaxed without spin, and then tested for a lower magnetic state in r²SCAN, but in the hybrids only at a peroxide's saddles with a narrow gap. \"HSE06, relaxed\" is no single point, but has each structure converged again in HSE06. At each charge DFT relaxed starting structures about the site. Where a first round of those gave a form of the wanted sort, with an even number of electrons, a learned potential proposed more. The lowest form of that sort was taken, which needn't be the lowest in the cell. Where hops were searched, it then settled, step by step, into any lower minimum that it reaches with its charge kept, either over less than 0.2 eV or, if that minimum is no hop away, by a way no higher than its lowest hop. The film wasn't annealed about it. At −2 the added O is an oxide ion like the rest, and is taken to be the one that is left over when all O are matched to the perfect film's sites by the least movement. At 0 two O are bonded, as a peroxide. The first starts lay within about 3.5 Å of the chosen O, and were followed wherever they relaxed to. The charge −1, which has one hole within 4.2 Å of the added O, was searched from their forms. A single hole counts as trapped if two atoms have at least 0.45 of its spin in r²SCAN, by Hirshfeld's moments. r²SCAN tends to spread a hole, and to distort the film too little about it. It may find none where a hybrid would, and the hybrids' single points may bind one too weakly. That, or a missed form, would make the correlation energy U too low. So a hole was also relaxed in HSE06 directly, with the metals pushed back from one O near the defect, and the spin set there. It began from r²SCAN's lowest minimum, or from the form with no hole, and r²SCAN's starts may include its result. In \"HSE06, relaxed\", levels and comparisons between sites take the lower of the two forms, unless that hole went over 4.2 Å away. Where it's over 0.1 eV the lower, those comparisons leave out the other methods' values that involve this charge, as a film's means always do. They leave out those values in every method where HSE06's hole didn't stay at the defect, and r²SCAN's lies over 0.2 eV above one that spread or went elsewhere. A formation energy has the Fermi level at the same method's conduction edge, counts O from ½O₂ at rest, and has Kumagai and Oba's correction for a charge's images. A level (q/q′) is the Fermi level at which those charges' lowest forms tie. Unless they say otherwise, levels are counted from the same method's conduction edge in the perfect cell, with its atoms at rest, so a positive one is in the band. The valence edge is that cell's highest filled level, and a level under it means that the holes would rather be in the band. Two charges' forms may lie at different places, and what is calculated from both then includes the energy of that move. A site that has no such form, as one that traps nothing, has no value. Two sites that lead to one form count once. Each quantity is over the sites that have it in all the methods shown, if there are at least four, and a method that lacks over a fifth of its sites isn't shown. Any groups are by the metals about the defect's anion, or for a level or a filling about the O that was taken out.", "film's_making": "The film is modelled by 7 cubic, periodic and stoichiometric cells of 162 atoms, with no surface and no hydrogen of their own. A learned potential cooled each from a melt, at 10 K/ps from 1,900 to 700 K, at no pressure. 1 more of this film's cells was dropped for beginning to crystallise. r²SCAN relaxed the cells to zero pressure, though a cube keeps a shear stress of about 1 GPa, and aged them: it put a vacancy (neutral, and +2) or a proton at each O, or a hydride beside each metal atom, relaxed, undid that and relaxed again, and kept any form that was over 0.04 eV lower with no O–O or metal–metal bond. A wider search can still find lower ones. A sputtered or ALD film isn't made so, and its structure may differ.", "known_errors": {"levels": "At 30 sites of ten such defects in three compositions, r²SCAN's search was repeated with up to twice the starts and other random shakes. Of their 55 forms, 51 kept their energy within 0.05 eV. The other four differed by 0.3 to 0.5 eV (20 to 35% of r²SCAN's mean gap), two each way, so a search can miss a lower form. In cells four times as large, relaxed again in r²SCAN at the lower cutoff and with no new search, 55 formation energies moved by 0.13 eV, and 39 levels by 0.12 (root mean squares; both about 9% of that gap). Those of charged added O, of two holes and of two trapped electrons moved by up to 0.5. At the same structures, 16 r²SCAN levels differed in VASP by 0.04 eV, and 47 formation energies by 0.08 (root mean squares; 3 and 6% of that gap). From each method's conduction edge, 27 two-electron levels of added O, and of N, F or Cl in an O's place, lay on average 0.60 eV higher in r²SCAN than in the RPA with G₀W₀'s edge, and 0.42 higher in HSE06 (20 and 14% of G₀W₀'s gap). DD-PBE0's and HISS's differed from the RPA's by 2 and 4% of it (root mean squares)."}, "lab_check": {"levels": "No energy or level of this defect in an amorphous film was compared with a measurement, so those and their trends with composition are unchecked. We found no sound measured energy of a peroxide of In, Ga or Zn. In crystals, the enthalpies of making Li₂O₂, SrO₂ and BaO₂ from their metals' oxides and O₂ were compared with measured ones, at 298 K and with r²SCAN's harmonic modes. HSE06's were too high by 0.29 eV for each added O (a root mean square; 49% of their size), which misses our bar of 0.2 eV, DD-PBE0's by 49%, HISS's by 41% and r²SCAN's by 27%. HSE06's changes between metals were off by 17% of the measured changes, within our bar of 50%. HSE06's gap of amorphous InGaZnO₄ is 21% under measured ones, and DD-PBE0's and HISS's are 8 to 9% over."}, "density_g/cm³": 6.14, "sites": "14 in 7 cells, each an O that was chosen at random, apart from its cell's others", "of_which_are_in_a_lower_form_of_their_cell,_to_which_the_defect_led,_and_needn't_be_typical": 2, "of_which_had_their_hops_searched,_and_so_could_settle_lower": 14, "mean_gap_eV": {"r²SCAN": 1.08, "HSE06": 2.16, "DD-PBE0": 2.91, "HISS": 3.05, "HSE06, relaxed": 2.22}, "sites_with_a_form_from_r²SCAN's_search,_by_charge": {"0": 14, "−1": 14, "−2": 14}, "sites_with_both_even_charges,_by_the_stablest_at_the_conduction_edge": {"r²SCAN": {"−2": 14}, "HSE06": {"−2": 14}, "DD-PBE0": {"−2": 14}, "HISS": {"−2": 14}, "HSE06, relaxed": {"−2": 13}}, "the level (0/−2) from the conduction edge, in eV": {"sites": 13, "mean": {"r²SCAN": -0.55, "HSE06": -0.69, "DD-PBE0": -1.02, "HISS": -1.11, "HSE06, relaxed": -0.73}, "standard_deviation": {"r²SCAN": 0.12, "HSE06": 0.14, "DD-PBE0": 0.14, "HISS": 0.17, "HSE06, relaxed": 0.14}, "least": {"r²SCAN": -0.82, "HSE06": -0.94, "DD-PBE0": -1.26, "HISS": -1.32, "HSE06, relaxed": -0.96}, "most": {"r²SCAN": -0.3, "HSE06": -0.42, "DD-PBE0": -0.74, "HISS": -0.76, "HSE06, relaxed": -0.45}}, "the level (0/−1) from the conduction edge, in eV": {"sites": 14, "mean": {"HSE06, relaxed": -0.29}, "standard_deviation": {"HSE06, relaxed": 0.32}, "least": {"HSE06, relaxed": -1.07}, "most": {"HSE06, relaxed": 0.13}}, "the level (−1/−2) from the conduction edge, in eV": {"sites": 12, "mean": {"HSE06, relaxed": -1.16}, "standard_deviation": {"HSE06, relaxed": 0.24}, "least": {"HSE06, relaxed": -1.46}, "most": {"HSE06, relaxed": -0.67}}, "the level (0/−2) over the valence edge, in eV": {"sites": 13, "mean": {"r²SCAN": 0.53, "HSE06": 1.47, "DD-PBE0": 1.89, "HISS": 1.95, "HSE06, relaxed": 1.49}, "standard_deviation": {"r²SCAN": 0.12, "HSE06": 0.13, "DD-PBE0": 0.13, "HISS": 0.17, "HSE06, relaxed": 0.13}, "least": {"r²SCAN": 0.28, "HSE06": 1.23, "DD-PBE0": 1.65, "HISS": 1.73, "HSE06, relaxed": 1.26}, "most": {"r²SCAN": 0.72, "HSE06": 1.68, "DD-PBE0": 2.11, "HISS": 2.26, "HSE06, relaxed": 1.72}}, "the level (0/−1) over the valence edge, in eV": {"sites": 14, "mean": {"HSE06, relaxed": 1.93}, "standard_deviation": {"HSE06, relaxed": 0.34}, "least": {"HSE06, relaxed": 1.14}, "most": {"HSE06, relaxed": 2.3}}, "the level (−1/−2) over the valence edge, in eV": {"sites": 12, "mean": {"HSE06, relaxed": 1.06}, "standard_deviation": {"HSE06, relaxed": 0.2}, "least": {"HSE06, relaxed": 0.76}, "most": {"HSE06, relaxed": 1.4}}, "the correlation energy U, which is the second electron's level less the first's, in eV": {"sites": 13, "mean": {"HSE06, relaxed": -0.89}, "standard_deviation": {"HSE06, relaxed": 0.5}, "least": {"HSE06, relaxed": -1.47}, "most": {"HSE06, relaxed": 0.22}}, "the formation energy at charge 0, in eV": {"sites": 14, "mean": {"r²SCAN": 0.57, "HSE06": 0.75, "DD-PBE0": 0.74, "HISS": 0.64, "HSE06, relaxed": 0.74}, "standard_deviation": {"r²SCAN": 0.27, "HSE06": 0.29, "DD-PBE0": 0.29, "HISS": 0.34, "HSE06, relaxed": 0.29}, "least": {"r²SCAN": 0.08, "HSE06": 0.22, "DD-PBE0": 0.21, "HISS": 0.06, "HSE06, relaxed": 0.23}, "most": {"r²SCAN": 1.13, "HSE06": 1.4, "DD-PBE0": 1.4, "HISS": 1.41, "HSE06, relaxed": 1.38}}, "the formation energy at charge −1, in eV": {"sites": 13, "mean": {"HSE06, relaxed": 0.45}, "standard_deviation": {"HSE06, relaxed": 0.27}, "least": {"HSE06, relaxed": 0.05}, "most": {"HSE06, relaxed": 0.9}}, "the formation energy at charge −2, in eV": {"sites": 12, "mean": {"r²SCAN": -0.51, "HSE06": -0.61, "DD-PBE0": -1.28, "HISS": -1.56, "HSE06, relaxed": -0.69}, "standard_deviation": {"r²SCAN": 0.27, "HSE06": 0.3, "DD-PBE0": 0.3, "HISS": 0.39, "HSE06, relaxed": 0.3}, "least": {"r²SCAN": -0.97, "HSE06": -0.99, "DD-PBE0": -1.67, "HISS": -2.13, "HSE06, relaxed": -1.06}, "most": {"r²SCAN": -0.02, "HSE06": -0.07, "DD-PBE0": -0.73, "HISS": -0.88, "HSE06, relaxed": -0.13}}}